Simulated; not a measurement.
{"formula": "In2Cr2TiS6", "space_group": "C2/m", "property": "band gap and magnetic moments under pressure", "method": {"name": "r²SCAN, from cells of slightly less and more volume with the shape and atoms relaxed, at 0 K", "program": "dft", "known_error": "In our tests of r²SCAN on nine mostly stiff crystals without moments, the gap's dE/d ln V was on average 1.0 eV from the measured one and its dE/dP 7 meV per GPa, though a soft crystal's error per GPa can be many times that, and those tests say nothing of a magnet's slopes."}, "notes": ["The remaining notes are on the crystal's structure and ground state.", "r²SCAN can choose the wrong magnetic order, or give one to a crystal that really has none."], "caution": "Some of these results are doubtful; see the notes after them.", "structure": {"cell": {"a": 6.035, "b": 10.507, "c": 7.619, "beta": 105.29}, "sites": [["In", "4g", 0, 0.1633, 0], ["Cr", "4h", 0, 0.3316, 0.5], ["Ti", "2c", 0, 0, 0.5], ["S", "4i", 0.2766, 0, 0.3168], ["S", "8j", 0.2289, 0.1674, 0.6846]], "relaxed_in": "r²SCAN", "starting_structure": "a calculated one from the Alexandria database"}, "values": {"gap_slope_with_pressure_meV_per_GPa": null, "gap_slope_with_log_volume_eV": null, "least_direct_gap_slope_with_log_volume_eV": null, "log_moment_slope_with_log_volume": null, "hydrostatic_bulk_modulus_GPa": null}, "ground_state": {"method": "r²SCAN", "program": "dft", "energy_above_hull_meV_per_atom": 58, "band_gap_eV": 0.37, "magnetic_order": "antiferromagnetic", "kind_of_order_is_decided_in_this_method": false}, "notes_on_the_results": {"notes": ["Under pressure the cell has a strain that costs next to nothing, so no slope is given.", "Its elastic constants didn't settle whether the structure is mechanically stable, and these results are for it with its symmetry kept.", "The remaining notes are on the crystal's structure and ground state.", "In its magnetic order, a distortion strains the crystal by up to 0.2% and shifts atoms by up to 0.01 Å, which is averaged out in the structure that is given.", "Without a U, the gap in r²SCAN of a compound with moments on an open d shell can be several times too narrow."]}, "run_times": {"this_property": ["r²SCAN relaxation in a fixed cell, 7 runs (22 atoms, 90 k-points, spin-polarised): from 53 s (3 steps) to 5.7 min (8 steps) on 16 vCPUs, summing to 19 min."]}}